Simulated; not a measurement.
{"formula": "SrAg2GeSe2S2", "space_group": "C2", "property": "effective masses", "method": {"name": "r²SCAN without spin–orbit coupling or phonons, as the bare bands' conductivity masses, averaged over each edge's carriers at 300 K", "program": "The DFT code and BoltzTraP2 26.3.1"}, "notes": ["A carrier's mass is the harmonic mean over directions.", "The distance to the next band is the least at one k-point, among the states within 0.1 eV of the edge.", "Coordinates of k are in the reciprocal axes of the conventional cell.", "The remaining notes are on the crystal's structure and ground state.", "r²SCAN puts Cu's and Ag's filled d levels too high, so such a compound's gap is typically 0.6 to 1.1 eV too narrow, and can close."], "caution": "Some of these results are doubtful; see the notes after them.", "values": {"electron_mass_mₑ": 0.26, "electron_masses_by_direction_mₑ": {"at 2° from c": 0.19, "at 2° from the normal to the bc plane": 0.28, "along b": 0.42}, "electron_density_of_states_mass_mₑ": 0.28, "effective_density_of_conduction_states_at_300_K_per_cm3": 3.6e+18, "conduction_bottom_at": "Γ", "distance_to_the_next_conduction_band_eV": 1.48, "hole_mass_mₑ": 0.42, "hole_masses_by_direction_mₑ": {"at 12° from the normal to the ab plane": 0.31, "at 12° from a": 0.37, "along b": 0.84}, "hole_density_of_states_mass_mₑ": 0.45, "effective_density_of_valence_states_at_300_K_per_cm3": 7.5e+18, "valence_top_at": "zone-boundary point k = (0, 1, 0)", "distance_to_the_next_valence_band_eV": 1.63}, "structure": {"cell": {"a": 9.844, "b": 7.836, "c": 6.949, "beta": 133.79}, "sites": [["Ag", "2a", 0, 0, 0], ["Ag", "2a", 0, 0.3831, 0], ["Sr", "2b", 0, 0.6767, 0.5], ["Ge", "2b", 0, 0.1652, 0.5], ["Se", "4c", 0.1954, 0.3387, 0.885], ["S", "4c", 0.1822, 0.0056, 0.4912]], "relaxed_in": "r²SCAN", "starting_structure": "a calculated one from the Open Quantum Materials Database"}, "ground_state": {"method": "r²SCAN", "program": "dft", "energy_above_hull_meV_per_atom": 8, "magnetic_order": "none"}, "notes_on_the_results": {"notes": ["The gap of these bands, 0.62 eV, is well under HSE06's with spin–orbit coupling, 1.11, so a light band's mass is probably too light."], "on_the_method": {"known_error": "These bands' gap is far from HSE06's, which our tests don't cover, and a light band's mass can then be off by a factor of two or more."}}, "run_times": {"this_property": ["r²SCAN single point with band energies (8 atoms, 5×5×5 k-mesh, bands at 88 k-points): 29 s on 4 vCPUs (AMD EPYC).", "r²SCAN single point with band energies, 4 runs (8 atoms, 5×5×5 k-mesh): from 12 s (bands at 264 k-points) to 16 s (bands at 198 k-points) on 16 vCPUs (AMD EPYC), summing to 56 s.", "BoltzTraP2, band interpolation and Boltzmann transport (8 atoms, 2 bands, 522 irreducible k-points): 5 s on 4 vCPUs (AMD EPYC).", "Together these used 17 vCPU-minutes."]}}